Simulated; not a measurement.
{"formula": "Ca16Mg3Sn13", "space_group": "Amm2", "property": "Bader charges", "method": {"name": "r²SCAN, with Bader's analysis of the density", "program": "our DFT code", "known_error": "In our tests on over 100 crystals, our DFT code's and VASP's mean charges of an element differed by 0.01 e in the median, and by about 0.3 e at most, in perchlorates, where our DFT code's match a calculation with all the electrons."}, "notes": ["Sites are numbered by element in the order of the structure's list, and are given only where an element's atoms differ by 0.05 e or more.", "A Bader charge is not an oxidation state: in a salt it's usually smaller, and in an alloy it also counts how the atoms share the space.", "Our own script averages the atoms' charges, and gives any maximum of the density on a bond between two like atoms of a non-metal or metalloid to those atoms.", "Electrons between the atoms, as in an electride, count as an atom's unless the density has a maximum there.", "The values leave out spin–orbit coupling."], "structure": {"cell": {"a": 17.451, "b": 17.43, "c": 6.015}, "sites": [["Ca", "8f", 0.0991, 0.1828, 0.0056], ["Ca", "8f", 0.1807, 0.1006, 0.506], ["Ca", "8f", 0.3153, 0.1002, 0], ["Ca", "8f", 0.3981, 0.1829, 0.4974], ["Mg", "2a", 0, 0, 0.2581], ["Mg", "2a", 0, 0, 0.7588], ["Mg", "2b", 0.5, 0, 0.2458], ["Sn", "2b", 0.5, 0, 0.7456], ["Sn", "4c", 0.1523, 0, 0.0096], ["Sn", "4c", 0.348, 0, 0.4936], ["Sn", "4d", 0, 0.1513, 0.5085], ["Sn", "4e", 0.5, 0.1531, -0.0027], ["Sn", "8f", 0.2495, 0.2497, 0.2521]], "relaxed_in": "r²SCAN", "starting_structure": "a calculated one from the Materials Project"}, "values": {"mean_charges_e": {"Ca": 1.33, "Mg": 1.43, "Sn": -1.96}, "charges_of_unlike_sites_e": {"Mg1": 1.4, "Mg2": 1.39, "Mg3": 1.48, "Sn1": -0.66, "Sn2": -2.55, "Sn3": -1.93, "Sn4": -2.55, "Sn5": -1.93, "Sn6": -1.74}, "mean_basin_volumes_Å3": {"Ca": 16.0, "Mg": 8.9, "Sn": 48.6}}, "ground_state": {"method": "r²SCAN", "program": "our DFT code", "energy_above_hull_meV_per_atom": 19, "magnetic_order": "none"}, "notes_on_the_results": {"notes": ["The remaining notes are on the crystal's structure and ground state.", "Spin–orbit coupling takes the ground state's density of states at the Fermi level from 0.33 to 0.23 per eV per atom."]}, "run_times": {"this_property": ["Our DFT code, r²SCAN single point with Bader charges (32 atoms, 96 k-points): 36 s on 16 vCPUs (AMD EPYC)."]}}